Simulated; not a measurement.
{"formula": "Tl2Cd2(SO4)3", "space_group": "P2_13", "property": "relaxed structure and ground state", "method": {"name": "optB86b-vdW", "program": "VASP 6.6.1", "in_general": "The crystal is relaxed with density functional theory in VASP, a plane-wave PAW code, using optB86b-vdW, a nonlocal van der Waals functional, with spin. DFT starts from a learned potential's guess (PET-MAD or PET-OMat) where that lies near the starting structure, and from the starting structure too where the guess goes far. A few collinear magnetic orders are tried wherever a moment survives, and the relaxation keeps the starting symmetry unless such an order lowers it. All this is at 0 K, for perfectly ordered crystals, without zero-point energy, spin–orbit coupling or a Hubbard U. VASP gives the energies, forces and stresses, and our own optimiser moves the atoms and the cell, with the stress corrected for the finite cutoff.", "caveats": ["Spin–orbit coupling, which is left out, may narrow this gap. In our tests on 202 insulators with thallium, pooled over methods from PBE and r²SCAN to hybrids and G₀W₀, it took 0.15 eV off the gap in the median, and up to 1.0."]}, "values": {"volume_Å3_per_atom": 14.57, "density_g_per_cm3": 5.53, "formation_energy_eV_per_atom": -1.408, "band_gap_eV": 4.38, "least_direct_gap_eV": 4.41, "magnetic_order": "none"}, "structure": {"cell": {"a": 10.346}, "sites": [["Tl", "4a", 0.0595, 0.0595, 0.0595], ["Tl", "4a", 0.8193, 0.8193, 0.8193], ["Cd", "4a", 0.3374, 0.3374, 0.3374], ["Cd", "4a", 0.5823, 0.5823, 0.5823], ["S", "12b", 0.0145, 0.2293, 0.3784], ["O", "12b", 0.0254, 0.595, 0.1608], ["O", "12b", -0.0028, 0.0518, 0.7662], ["O", "12b", 0.0291, 0.8223, 0.2222], ["O", "12b", 0.1006, 0.844, 0.7325]], "relaxed_in": "optB86b-vdW", "starting_structure": "a measured one from the Crystallography Open Database", "before_relaxation": {"space_group": "P2_13", "cell": {"a": 10.421}, "sites": [["Tl", "4a", 0.0518, 0.0518, 0.0518], ["Tl", "4a", 0.8175, 0.8175, 0.8175], ["Cd", "4a", 0.3322, 0.3322, 0.3322], ["Cd", "4a", 0.5896, 0.5896, 0.5896], ["S", "12b", 0.0141, 0.2222, 0.3758], ["O", "12b", 0.0001, 0.5958, 0.1732], ["O", "12b", 0.0121, 0.061, 0.741], ["O", "12b", 0.038, 0.8161, 0.218], ["O", "12b", 0.0981, 0.8553, 0.747]]}}, "measured": ["Measured at 295 K: a = 10.421 Å (Guelylah et al., Acta Crystallographica C, 1996; COD 2005699). The relaxed volume is 2.1% smaller. In the measured cell, the relaxed fractional coordinates put every atom within 0.32 Å of its measured place."], "notes_on_the_results": {"notes": ["Relaxed Tl₂Cd₂(SO₄)₃: space group P2_13, 76 atoms in the primitive cell, 14.57 Å³ per atom, 5.53 g/cm³", "Neighbours: Tl1 has 9 O (3 at 2.99, 3 at 3.05 and 3 at 3.10 Å) [3 more O at 3.65 Å]. Tl2 has 15 O at 3.06 to 3.47 Å. Cd1 has 6 O (3 at 2.26 and 3 at 2.28 Å) [CdO₆ octahedron, angles 79 to 102°]. Cd2 has 6 O (3 at 2.29 and 3 at 2.32 Å) [CdO₆ octahedron, angles 85 to 95°]. S has 4 O at 1.48 to 1.51 Å. O1 has 1 S at 1.50 Å, 1 Cd at 2.29 Å (S–O–Cd 121°) and 2 Tl at 3.05 and 3.17 Å. O2 has 1 S at 1.51 Å, 1 Cd at 2.28 Å (S–O–Cd 137°) and 3 Tl (1 at 3.08, 1 at 3.10 and 1 at 3.47 Å). O3 has 1 S at 1.49 Å, 1 Cd at 2.32 Å (S–O–Cd 163°) and 2 Tl at 2.99 and 3.37 Å. O4 has 1 S at 1.48 Å, 1 Cd at 2.26 Å (S–O–Cd 142°) and 1 Tl at 3.06 Å. The shortest Tl–S distance is 3.54 Å and Tl–Cd 3.91 Å.", "Formation energy: −1.408 eV per atom, from hcp Tl (space group P6_3/mmc), hcp Cd (space group P6_3/mmc), orthorhombic S₈ (space group Fddd) and O₂ molecules.", "Magnetism: no moments survive from a start with parallel spins.", "Band gap (optB86b-vdW): 4.38 eV, indirect, from X to a point near k = (0.44, 0.44, 0.44). The least direct gap is 4.41 eV, at a point near k = (0.17, 0.17, 0.17). Spin–orbit coupling, which is left out, may narrow this gap. In our tests on 202 insulators with thallium, pooled over methods from PBE and r²SCAN to hybrids and G₀W₀, it took 0.15 eV off the gap in the median, and up to 1.0. Here k is in the reciprocal axes of the conventional cell."]}, "run_times": {"this_calculation": ["The learned potential PET-MAD, first guess at the structure, which DFT may not use (76 atoms): 19 s on 4 vCPUs (AMD EPYC).", "VASP, optB86b-vdW single point (76 atoms, 4 k-points, spin-polarised, light settings): 8.6 min on 32 vCPUs (Intel Xeon).", "The learned potential PET-OMat, finite-difference Hessian to precondition DFT's relaxation, 2 runs (76 atoms): 14 to 19 s each on 4 vCPUs (AMD EPYC).", "VASP, optB86b-vdW relaxation, 2 runs (76 atoms): 29 min (3×3×3 k-mesh, 3 steps) and 50 min (4 k-points, 11 steps) on 32 vCPUs (AMD EPYC).", "VASP, optB86b-vdW single point with band energies (76 atoms, 3×3×3 k-mesh, bands at 57 k-points): 51 min on 32 vCPUs (AMD EPYC).", "Together these used 74 vCPU-hours."]}}